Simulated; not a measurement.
{"formula": "NiCr2S4", "space_group": "C2/m", "property": "relaxed structure and formation energy", "method": {"name": "r²SCAN", "program": "dft", "known_error": "On compounds other than oxides and halides in our tests, it missed measured formation enthalpies by 0.06 eV per atom and volumes by 1.6% on average. Its competing phases and elements may have used any of our builds. Put on one zero, their energies agreed within 0.13 meV per atom in nine of ten, but about one magnetic run in fifty ended in another state."}, "notes": ["A learned potential took the relaxation's first steps, and DFT finished it. No distortion of lower symmetry was looked for, except any that an order of spins or orbitals brings, so the crystal may be unstable against one.", "The hull is built from a list of measured and predicted phases of these elements, in the same method. Most of those were relaxed by a learned potential and then loosely by DFT, which in a few left the potential's cell as it was.", "In our tests the cohesive energies of 22 transition metals missed by 0.4 eV per atom on average, and a compound carries its elements' errors in proportion.", "A label such as S1 counts that element's sites, in the structure's order.", "A real form can lie above another if it is made at high pressure or temperature. DFT can also misrank two forms, as r²SCAN puts rutile above anatase, and hcp Co above bcc.", "Its gap is called direct or indirect in the zone of the magnetic cell, which is twice as large as the crystal's primitive cell and folds its bands.", "r²SCAN's large moments can open a gap in a chalcogenide or pnictide of Fe, Co or Ni that is really a metal, as FeSe is, though a real gap may also be over twice as wide.", "r²SCAN can choose the wrong magnetic order, or give one to a crystal that really has none."], "caution": "Some of these results are doubtful; see the notes after them.", "structure": {"cell": {"a": 12.469, "b": 3.445, "c": 5.898, "beta": 117}, "sites": [["Ni", "2a", 0, 0, 0], ["Cr", "4i", 0.262, 0, 0.2818], ["S", "4i", 0.1208, 0, 0.4474], ["S", "4i", 0.3656, 0, 0.0214]], "relaxed_in": "r²SCAN", "before_relaxation": {"source": "a calculated one from the Materials Project", "space_group": "C2/m", "cell": {"a": 12.213, "b": 3.133, "c": 5.686, "beta": 114.57}, "sites": [["Ni", "2a", 0, 0, 0], ["Cr", "4i", 0.2588, 0, 0.3156], ["S", "4i", 0.1084, 0, 0.4431], ["S", "4i", 0.3577, 0, 0.0178]]}}, "values": {"formation_energy_eV_per_atom": -0.889, "energy_above_hull_meV_per_atom": 10, "cohesive_energy_eV_per_atom": 4.24, "band_gap_eV": 0.44, "gap_is_direct": false, "least_direct_gap_eV": 0.74, "density_g_per_cm3": 4.28, "volume_Å3_per_atom": 16.12, "magnetic_order": "antiferromagnetic", "kind_of_order_is_decided_in_this_method": true, "net_moment_μB_per_formula_unit": 0.0, "dimensions_of_bonding": 3, "is_polar": false, "nearest_neighbours_Å": {"Cr–S": 2.35, "Ni–S": 2.37}, "neighbours": {"Ni": "6 S (2 at 2.37 and 4 at 2.45 Å) and 2 Cr at 2.92 Å [NiS₆ octahedron]", "Cr": "6 S at 2.35 to 2.47 Å and 1 Ni at 2.92 Å [CrS₆ octahedron, angles 84 to 95°]", "S1": "3 Cr (2 at 2.35 and 1 at 2.37 Å) and 1 Ni at 2.37 Å", "S2": "3 Cr (1 at 2.41 and 2 at 2.47 Å) and 2 Ni at 2.45 Å"}, "shortest_distances_of_other_pairs_Å": {"Cr–Cr": 3.22, "Ni–Ni": 3.44}, "lowest_mixture_of_other_formulas": [{"formula": "Cr2S3", "space_group": "R-3", "share_of_atoms": 0.714, "formation_energy_eV_per_atom": -1.044, "structure_is_from": "the Materials Project"}, {"formula": "NiS", "space_group": "P6_3/mmc", "share_of_atoms": 0.286, "formation_energy_eV_per_atom": -0.486}], "energy_above_that_mixture_meV_per_atom": -5}, "measured": ["Measured at an unlisted temperature: a = 12.528 Å, b = 3.420 Å, c = 5.940 Å and β = 117.25° (Andron and Bertaut, Journal de Physique (Paris), 1966; COD 1008079). The relaxed volume is 0.2% smaller. In the measured cell, the relaxed fractional coordinates put every atom within 0.08 Å of its measured place.", "The measured Néel temperature is 180 K, by neutron diffraction, on a powder (Powell et al., Journal of Solid State Chemistry, 1997)."], "notes_on_the_results": {"notes": ["Through its 6 S, Ni shares faces with 2 Cr, edges with 2 Ni, and corners with 12 Cr. Through its 6 S, Cr shares a face with 1 Ni, edges with 6 Cr, and corners with 6 Ni.", "The formation energy is relative to ferromagnetic fcc Ni, antiferromagnetic bcc Cr and orthorhombic S₈.", "The crystal lies 10 meV per atom above another structure of this formula, one from our own calculations in space group I4_1md. That structure has a formation energy of −0.900 eV per atom and 17.1 Å³ per atom, and is listed with 14 atoms in its primitive cell. On its own mesh of k-points, that structure's gap is 0.2 eV in r²SCAN (a full calculation may find another magnetic order, and a gap that differs by about 1 eV).", "The relaxed crystal is itself among the listed phases, one from the Materials Project, and the Materials Project or the COD lists a sample in its space group.", "Against the structure on which the magnetic orders were first compared, the lowest one's relaxation strains the crystal by up to 1.7% and shifts atoms by up to 0.06 Å."]}, "run_times": {"relaxation_and_ground_state": ["r²SCAN single point (7 atoms, 96 k-points, spin-polarised): 1.7 min on 4 vCPUs (AMD EPYC).", "r²SCAN relaxation, 9 runs (spin-polarised): from 6 s (7 atoms, 160 k-points, 2 steps) to 21 s (7 atoms, 384 k-points, 10 steps) on 16 vCPUs (AMD EPYC), summing to 1.9 min.", "r²SCAN single point, 19 runs (spin-polarised): from 4 s to 11 s (both of those: 14 atoms, 96 k-points, light settings) on 16 vCPUs (AMD EPYC), summing to 2.2 min.", "r²SCAN single point, 11 runs (light settings): from 6 s (7 atoms, 160 k-points) to 22 s (14 atoms, 80 k-points, spin-polarised) on 4 vCPUs (AMD EPYC), summing to 1.9 min.", "r²SCAN single point with band energies, 2 runs (14 atoms, 216 k-points, spin-polarised): 12 s (bands at 28 k-points) and 17 s (bands at 168 k-points) on 16 vCPUs (AMD EPYC).", "Together these used 89 vCPU-minutes."]}}